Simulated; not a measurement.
{"formula": "CoSnBr6", "space_group": "C2/c", "property": "Mössbauer parameters", "of": {"nucleus": "119Sn"}, "method": {"name": "r²SCAN+rVV10", "program": "dft", "known_error": "In our tests its isomer shifts missed 27 measured ones by 0.12 mm/s on average, and its splittings were typically a quarter off, and too large for tin(II)."}, "notes": ["The parameters are for atoms at rest. Velocities are for the γ ray of 23.87 keV. They are calculated without the U, on the structure and in the magnetic order that r²SCAN+U+rVV10 gave. The splitting has the sign of eQVzz, for the excited level's tabulated quadrupole moment Q of −132 mb (Stone, IAEA, INDC(NDS)-0833, 2021).", "The hyperfine field rests on the calculated magnetic order, leaves out its orbital and dipolar parts, and isn't given as a value. At Sb in Pd₂MnSb it was 15% too large (Phys. Rev. C 13, OSTI 7362589).", "The isomer shift is against CaSnO₃ or SnO₂, from the density at the nucleus by a straight line that is fitted to the measured shifts of 27 sites. How well it ranks similar crystals hasn't been tested.", "Spin–orbit coupling is left out, which can move the gradients at and beside Sn. In our tests it moved some heavy elements' by next to nothing, and Bi's in Bi₂Se₃ by over half.", "The gradients are those of the magnetic state, whose order, uneven filling of the orbitals or slight distortion can give a site a gradient or an asymmetry that the structure's symmetry forbids.", "The remaining notes are on the crystal's structure and ground state.", "The crystal's structure is within 0.1 Å of space group P-31c.", "In our tests on five chlorides and bromides, the gap in r²SCAN with a U was up to 1.5 eV too narrow.", "r²SCAN+U+rVV10 can choose the wrong magnetic order, or give one to a crystal that really has none.", "With a U, an order of the d orbitals can distort a crystal far more than it really does."], "caution": "The crystal's structure or ground state is in some doubt; see the notes after the results.", "structure": {"cell": {"a": 6.527, "b": 11.377, "c": 12.416, "beta": 90.37}, "sites": [["Co", "4e", 0, 0.0005, 0.25], ["Sn", "4e", 0, 0.3334, 0.25], ["Br", "8f", 0.149, 0.1656, 0.3723], ["Br", "8f", 0.1721, 0.1582, 0.8709], ["Br", "8f", 0.177, 0.4934, 0.3713]], "relaxed_in": "r²SCAN+U+rVV10 (U = 2.3 eV on Co)", "starting_structure": "a calculated one, made by putting other elements into a structure from the Materials Project or the Crystallography Open Database and relaxing it with the learned potential PET-OMat"}, "values": {"sites": {"Sn": {"isomer_shift_mm_per_s": 1.13, "quadrupole_splitting_mm_per_s": -0.02, "Vzz_1e21_V_per_m2": 0.28, "asymmetry": 0.03, "Vzz_axis": "at 52° to its shortest bond (to Br)", "contact_hyperfine_field_T": null}}}, "ground_state": {"method": "r²SCAN+U+rVV10", "program": "dft", "energy_above_hull_meV_per_atom": 0, "magnetic_order": "antiferromagnetic"}, "notes_on_the_results": {"notes": ["At Sn the calculation gives a contact hyperfine field of size 13.1 T.", "By Löwdin's projections, Sn's valence shell holds 1.19 s and 1.89 p electrons, of which the p orbital along the axis of Vzz holds 0.62 electrons, and the two across it 0.64 each on average. These counts move charge from anions to cations, so they compare only between sites with like neighbours, and to about 0.03 electron. In our tests an imbalance of under 0.2 electron followed the gradient poorly. In a few test crystals an s electron was worth about +3.6 mm/s of shift, and a p electron −0.4.", "The remaining notes are on the crystal's structure and ground state.", "The crystal's relaxation began in space group P-31c with 16 atoms in the primitive cell, and didn't keep that symmetry.", "The electrons with a U may settle in several states, and this is the lowest that a search found in this cell."]}, "run_times": {"this_property": ["r²SCAN+rVV10 single point, 3 runs (16 atoms, spin-polarised): from 49 s (24 k-points) to 2.0 min (108 k-points) on 16 vCPUs (Intel Xeon), summing to 4.4 min.", "r²SCAN+rVV10 single point with electric field gradients (16 atoms, 108 k-points, spin-polarised): 29 s on 16 vCPUs (AMD EPYC).", "Together these used 78 vCPU-minutes."]}}